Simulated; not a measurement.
{"formula": "BaV2O5(SeO3)", "space_group": "Pnma", "property": "spin–orbit splittings at the band edges", "method": {"name": "r²SCAN with spin–orbit coupling", "program": "dft", "known_error": "In our tests on 11 semiconductors with no atom heavier than tellurium, r²SCAN's split-off energies were typically 5% under the measured ones (in Carrier and Wei, arXiv:cond-mat/0403409), while its gaps are usually too narrow, and its spin splittings have had only one test against measurement (Sakano et al., arXiv:1205.3005)."}, "notes": ["The bands, and so the gap, were made self-consistent with spin–orbit coupling, with no atom moved.", "The crystal has an inversion, which with time reversal keeps every level twofold, so no band's spins are split.", "Coordinates of k are in the reciprocal axes of the conventional cell.", "The remaining notes are on the crystal's structure and ground state.", "In our tests on thirteen oxides of pentavalent V, the gap in r²SCAN was from 13% narrower than the measured one to 30% wider, and more often wider."], "values": {"r²SCAN_gap_without_the_coupling_eV": 2.13, "r²SCAN_gap_with_the_coupling_eV": 2.13, "valence_top_at": "zone-boundary point k = (0, 0.5, 0.5)", "conduction_bottom_at": "Γ", "valence_spin_splitting_meV": 0, "valence_spin_splitting_coefficient_α_eV_Å": 0, "conduction_spin_splitting_meV": 0, "conduction_spin_splitting_coefficient_α_eV_Å": 0}, "measured": ["Measured: band gap 2.13 eV (powder, UV-vis diffuse reflectance)."], "structure": {"cell": {"a": 14.051, "b": 5.366, "c": 9.02}, "sites": [["Ba", "4c", 0.0784, 0.25, 0.199], ["V", "4c", 0.2868, 0.25, 0.4404], ["V", "4c", 0.3391, 0.25, 0.0313], ["Se", "4c", 0.1021, 0.25, 0.7798], ["O", "4c", 0.2754, 0.25, 0.1878], ["O", "4c", 0.3043, 0.25, 0.614], ["O", "4c", 0.451, 0.25, 0.079], ["O", "4c", 0.4851, 0.25, 0.7373], ["O", "8d", 0.112, 0.0041, 0.9061], ["O", "8d", 0.1932, 0.0133, 0.4226]], "relaxed_in": "r²SCAN", "starting_structure": "a measured one from the Crystallography Open Database"}, "ground_state": {"method": "r²SCAN", "program": "dft", "energy_above_hull_meV_per_atom": 0, "magnetic_order": "none"}, "notes_on_the_results": {"notes": ["Without the coupling, neither edge is a threefold level that lies clear of the other bands, so no split-off energy is given."]}, "run_times": {"this_property": ["r²SCAN+SOC single point with band energies (48 atoms, 16 k-points, with a search for the band edges over many further k-points): 1.8 min on 16 vCPUs (Intel Xeon)."]}}